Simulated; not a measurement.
{"formula": "Cr", "space_group": "Pm-3n", "property": "lattice thermal conductivity", "of": {"temperature_K": 600}, "method": {"name": "the phonons' Boltzmann equation with three-phonon, four-phonon and isotope scattering but none by electrons, and wave-like tunnelling between branches, on forces from r²SCAN", "program": "The DFT code, phono3py 4.13 and FourPhonon 1.3, with our own scripts for the force constants", "known_error": "In our test on six metals, against the lattice's part in published calculations that have the electrons' scattering, three came within 15% and three were about 2 to 4 times too high, and four carbides and nitrides that we checked for their high values were 4 to 9 times too high."}, "notes": ["The conductivity is a mean over directions, for the perfect lattice as it is at 0 K, whether or not that survives to this temperature.", "The force constants were fitted to the forces in 62 randomly displaced supercells.", "In r²SCAN the crystal has no gap, or one of under 0.1 eV. Heat that electrons carry, which is most of a good metal's, is left out, and so is their scattering of phonons. In our test, InAs, InSb and black phosphorus, whose calculated gaps are under 0.1 eV, came within 13% of their measured conductivities. Cu, TiC and θ-TaN came within 15% of the lattice's part in published calculations that have that scattering, but W was 4 times as high. Al was about 2 to 3.5 times as high as published even without it. TiN, HfN, TaC and NbC, which were checked for their high values, were 4 to 9 times as high as published lattice parts.", "The strongest bonds set the cubic forces' share, which says little of a loosely held atom.", "The carriers' medians are weighted by the heat that each mode carries, and that of the free path needn't be the product of the other two. These medians follow whichever modes still carry the heat, so more scattering can raise them.", "Branches are counted from the lowest at each wavevector.", "The phonons' mesh has 1,331 wavevectors, and a listed mode's share of the heat is that of all its equivalent wavevectors together. The modes nearest Γ also stand for the longer waves that the mesh misses, so their shares, and those of the lowest frequencies, depend on the mesh. The four-phonon rates are sampled at random, so the lifetime and share of a mode that is scattered mostly that way can be far off.", "Tunnelling between branches is in the conductivity, and is left out of the shares of the heat and of the medians.", "The grains' walls are taken to scatter every phonon.", "The heat capacity and the diffusivity too are the vibrations' alone.", "The supercells' electrons are smeared by 0.2 eV, which weakens any anomaly that comes from the Fermi surface.", "Wavevectors q are in the reciprocal axes of the conventional cell.", "The remaining notes are on the crystal's structure and ground state.", "A real form can lie above another if it is made at high pressure or temperature. DFT can also misrank two forms, as r²SCAN puts rutile above anatase, and hcp Co above bcc."], "caution": "Some of these results are doubtful; see the notes after them.", "structure": {"cell": {"a": 4.509}, "sites": [["Cr", "2a", 0, 0, 0], ["Cr", "6c", 0.25, 0, 0.5]], "relaxed_in": "r²SCAN", "starting_structure": "a calculated one from the Materials Project"}, "values": {"conductivity_W_per_m_K": 50, "isotopically_pure_conductivity_W_per_m_K": 55, "conductivity_in_100_nm_grains_W_per_m_K": 33, "frequency_below_which_heat_is_carried_in_100_nm_grains_cm-1": {"50%": 185, "90%": 277}, "percent_of_heat_by_the_lowest_three_branches_in_100_nm_grains": 47, "lattice_thermal_diffusivity_mm2_per_s": 14, "isochoric_heat_capacity_MJ_per_m3_K": 3.5, "heat_carriers": {"median_free_path_nm": 39, "median_speed_km_per_s": 3.3, "median_lifetime_ps": 12, "percent_of_heat_capacity_that_carries_half_the_heat": 8.6}, "frequency_below_which_heat_is_carried_cm-1": {"50%": 174, "90%": 270}, "percent_of_heat_by_frequency_cm-1": {"0 to 50": 6, "50 to 100": 10, "100 to 150": 18, "150 to 200": 33, "200 to 250": 17, "250 to 300": 13, "over 300": 3}, "percent_of_heat_by_branch": {"1": 18, "2": 15, "3": 20, "4": 11, "5": 5, "6": 3, "7 to 24": 28}, "modes_that_carry_the_most_heat": [{"branch": 4, "at": "q = (3/11, 2/11, 1/11)", "equivalent_wavevectors": 48, "frequency_cm-1": 178, "speed_km_per_s": 5.0, "lifetime_ps": 19, "percent_of_heat": 1.9}, {"branch": 3, "at": "q = (2/11, 2/11, 1/11)", "equivalent_wavevectors": 24, "frequency_cm-1": 144, "speed_km_per_s": 6.5, "lifetime_ps": 22, "percent_of_heat": 1.8}, {"branch": 2, "at": "q = (1/11, 0, 0)", "equivalent_wavevectors": 6, "frequency_cm-1": 24, "speed_km_per_s": 3.5, "lifetime_ps": 190, "percent_of_heat": 1.8}, {"branch": 1, "at": "q = (1/11, 0, 0)", "equivalent_wavevectors": 6, "frequency_cm-1": 24, "speed_km_per_s": 3.5, "lifetime_ps": 190, "percent_of_heat": 1.8}, {"branch": 1, "at": "q = (1/11, 1/11, 0)", "equivalent_wavevectors": 12, "frequency_cm-1": 34, "speed_km_per_s": 3.5, "lifetime_ps": 97, "percent_of_heat": 1.6}, {"branch": 3, "at": "q = (1/11, 1/11, 0)", "equivalent_wavevectors": 12, "frequency_cm-1": 72, "speed_km_per_s": 7.4, "lifetime_ps": 20, "percent_of_heat": 1.4}, {"branch": 3, "at": "q = (1/11, 1/11, 1/11)", "equivalent_wavevectors": 8, "frequency_cm-1": 84, "speed_km_per_s": 7.0, "lifetime_ps": 34, "percent_of_heat": 1.3}, {"branch": 3, "at": "q = (3/11, 1/11, 0)", "equivalent_wavevectors": 24, "frequency_cm-1": 163, "speed_km_per_s": 6.5, "lifetime_ps": 14, "percent_of_heat": 1.3}], "heat_capacity_weighted_anharmonic_linewidth_percent_of_frequency": 0.22, "cubic_forces_at_classical_thermal_displacements_percent_of_harmonic": 13, "four_phonon_percent_of_heat_carrying_phonons_scattering": 17, "tunnelling_percent_of_conductivity": 2}, "ground_state": {"method": "r²SCAN", "program": "dft", "energy_above_hull_meV_per_atom": 355, "magnetic_order": "none"}, "notes_on_the_results": {"notes": ["Its phonons live so long that scattering by electrons, which is left out, may well dominate. So the conductivity may be several times too high, and fall too fast with temperature.", "The conductivity would be 29% higher without four-phonon scattering, and 7% lower in the relaxation-time approximation.", "Our own correction for the longest sound waves, which phono3py's mesh samples poorly, gives 4% of the conductivity.", "By the fitted force constants, the lowest optical mode at Γ is 178 cm⁻¹; and the lowest mode of the waves that double the cell, at X, is 120 cm⁻¹, moving the atoms mostly across the wavevector.", "A separate calculation of its harmonic spectrum, by frozen waves, found no imaginary mode at its own wavevectors.", "The remaining notes are on the crystal's structure and ground state.", "Another structure of this formula, a measured one (COD 5000220) in space group Im-3m, lies 355 meV per atom below the crystal."]}, "run_times": {"this_property": ["Drawing of randomly displaced supercells: 1 s on 4 vCPUs (AMD EPYC).", "r²SCAN single point, 66 runs: from 20 s (24 atoms, 4×4×4 k-mesh) to 2.6 min (40 atoms, 128 k-points) on 16 vCPUs (AMD EPYC), summing to 49 min.", "phono3py and FourPhonon, phonon Boltzmann transport with three-phonon scattering and randomly sampled four-phonon processes, after a fit of force constants to given forces (8 atoms, 1,331 three-phonon q-points): 95 s on 16 vCPUs (AMD EPYC).", "Together these used 13 vCPU-hours."]}}